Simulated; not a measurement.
{"formula": "Ca2Ti3O8", "space_group": "C2/m", "property": "point defect", "of": {"defect": "interstitial H"}, "method": {"name": "r²SCAN supercell at one k-point, searched from several starting structures in PBEsol, corrected for its size, and set against HSE06's band edges", "program": "VASP 6.6.1, with our DFT code for the band edges and the permittivity, and pydefect 0.10.1 for the correction", "known_error": "This sort of defect wasn't checked systematically, but donors' levels deeper than 0.1 eV were 0.4 eV from measured ones on average, and anion vacancies' 0.6 eV; formation energies were 0.5 eV off for Schottky and Frenkel pairs, nearly all in halides, and a like calculation of neutral oxygen vacancies was 0.8 eV off."}, "notes": ["Charges from +1 to −1 were calculated, in a supercell of 78 atoms whose images lie 10.1 Å apart. There, at one mean-value k-point, away from Γ, VASP relaxed eleven defect structures with PBEsol, and then, with r²SCAN, the best at each charge that the defect held. A relaxation stops, often at its first step in the second functional, once it is predicted to gain under 4 meV more in the first or 8 meV in the second, and that gain is counted. One that runs out of steps may have up to 50 meV left. The size correction (after Kumagai and Oba) uses a static permittivity of 11 to 65 by axis.", "Only its likeliest places were calculated, so a lower one may have been missed. Only the nearest neighbours are listed, so longer bonds may be left out. In such a compound of Ti, HSE06's gap may be too wide as well as too narrow, and the levels' depths err with it. The edges' error also passes into the formation energies of charged states, and of those with a shallow or localised carrier.", "The remaining notes are on the crystal's structure and ground state.", "In a wide-gap oxide of Ti, V, Nb, Ta, Mo or W, the gap in r²SCAN is typically 0 to 15% below the measured edge of absorption, by our tests."], "structure": {"cell": {"a": 11.134, "b": 6.07, "c": 5.05, "beta": 110.51}, "sites": [["Ca", "4i", 0.2747, 0, 0.8382], ["Ti", "2a", 0, 0, 0], ["Ti", "4h", 0, 0.2662, 0.5], ["O", "4i", 0.0994, 0, 0.4054], ["O", "4i", 0.3965, 0, 0.548], ["O", "8j", 0.1037, 0.2201, 0.8933]], "relaxed_in": "r²SCAN", "starting_structure": "a calculated one from the Materials Project"}, "values": {"host_band_gap_eV": 4.42, "stable_charges": [1, 0], "further_charges_may_be_stable": true, "transition_levels": [{"charges": "+1/0", "above_valence_band_eV": 3.73, "below_conduction_band_eV": 0.68, "kind": "electron localised at the defect"}], "formation_energy_with_fermi_level_at_valence_band_top_eV": {"+1": -2.37, "0": 1.36, "-1": 5.82}, "formation_energy_with_fermi_level_in_mid_gap_eV": -0.16, "growth_for_these_energies": {"favours_the_defect": "most", "chemical_potentials_from_elements_at_0_K_eV": {"H": -0.71}, "in_equilibrium_with": ["H₂ gas at 1000 K and 1 bar"]}, "unpaired_electrons": {"+1": 0, "0": 1}, "capture_of_a_carrier": {"charge_before": 0, "captures": "hole", "zero_phonon_line_eV": 3.73, "relaxation_energy_eV": 1.03, "mean_phonon_energy_meV": 70, "huang_rhys_factor": 14.6, "classical_barrier_to_nonradiative_capture_eV": 1.78, "emission_peak_if_radiative_eV": 2.71, "emission_width_at_300_K_eV": 0.68}}, "ground_state": {"method": "r²SCAN", "program": "our DFT code", "energy_above_hull_meV_per_atom": 9, "magnetic_order": "none"}, "notes_on_the_results": {"notes": ["Aligned by the mean electrostatic potential, HSE06's valence-band top lies 0.67 eV below r²SCAN's, and its conduction-band bottom 0.53 eV above r²SCAN's, whose gap is 3.22 eV with the supercell's settings. Unless it is said below, a deep level stays put while those edges move, so its depth changes by that edge's shift.", "At the level (+1/0) the electron is localised on a single Ti (one with 6 O neighbours). Its energy is taken from the orbital that it fills, in the distorted cell with that orbital empty, since r²SCAN would spread it out, and moves with the conduction-band bottom from r²SCAN to HSE06. It isn't known whether the defect can turn negative, since no starting structure put a second electron into the first one's distortion.", "At a charge of +1, it has 1 O at 0.97 Å. At a charge of 0 the defect has the localised electron. 77% of its orbital is on one Ti, with 6% on another Ti nearby. The first Ti's 6 bonds to O, of 1.89 to 2.14 Å, change by between −0.01 and +0.20 Å.", "At a charge of −1 it or the atoms near it can rearrange, but the best such structure that was found misses being stable by 0.04 eV where it comes nearest: it has 1 Ti at 1.74 Å, 1 O at 2.04 Å and 1 Ca at 2.20 Å.", "At a charge of 0 the defect can capture a hole from the valence-band top, which frees 3.73 eV. The atoms then move, by 1.6 amu^½ Å in mass-weighted distance, and give 1.03 eV to phonons, so the emission peaks at 2.71 eV. Of that relaxation, 0.38 eV is the correction for the cell's size, mostly for the ions' polarisation beyond it. The motion and its forces are only those within the cell. By the forces that set off that motion, the phonons' mean energy is 70 meV, and so the Huang–Rhys factor is 15. That makes the band 0.63 eV wide at half its height in the cold, and 0.68 eV at 300 K. The two states' parabolas cross 1.8 eV up, which is the classical barrier to capture without light. Any error in HSE06's gap passes into these energies. Stiff modes rule the phonons' mean energy, so the Huang–Rhys factor is a lower bound. The hole is taken from its band's edge, though by this method it first traps itself in this crystal, by 0.71 eV, which would lower the zero-phonon line by as much. In our tests in GaN, this method's emission peaks were 0.15 to 0.9 eV too low.", "By this method an electron also traps itself in the perfect crystal, by 0.53 eV, so no more than the rest of its depth binds it to the defect.", "H₂ is taken as no richer than at 1000 K and 1 bar, and all else is at 0 K. Steam and hydrogen's other gaseous compounds are counted only as solids at 0 K, so in a crystal that hydrogen reduces easily the true formation energy is higher. With the Fermi level less than 2.37 eV above the valence-band top its energy is below zero, so it would form until it had pushed the Fermi level back."]}, "run_times": {"this_property": ["Our DFT code, r²SCAN single point (13 atoms, 60 k-points): 7 s on 4 vCPUs (Intel Xeon 6975P-C).", "Our DFT code, HSE06 single point with band energies (13 atoms, 32 k-points, bands at 7 k-points): 51 s on 16 vCPUs (AMD EPYC).", "Our DFT code, r²SCAN single point with band energies (13 atoms, 135 k-points, bands at 4 k-points): 11 s on 4 vCPUs (AMD EPYC).", "Our DFT code, r²SCAN DFPT Γ-point phonons, permittivity and Born charges with their ground state (13 atoms, 60 k-points, further k-points of its own for the field's response): 38 s on 4 vCPUs (AMD EPYC 9R45).", "pydefect, finite-size charge corrections, 18 runs: 2 to 3 s each on 4 vCPUs (AMD EPYC), summing to 48 s.", "Its runs, timed or not, include those on the perfect crystal, and any on an element, but not those behind its hull of competing phases."]}}